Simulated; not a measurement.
{"formula": "Ag3AsSe4", "space_group": "I-42m", "property": "electronic permittivity and Born charges", "method": {"name": "HSE06 perturbation theory, with the ions held, on the structure from r²SCAN+rVV10", "program": "dft", "known_error": "In our tests of HSE06 on 19 crystals without moments, the electronic permittivity was typically 2% from the measured one, and at worst 35% too low."}, "notes": ["HSE06, or a U, can also open a gap in a crystal that is really a metal, and an insulator's response then doesn't apply to it.", "The structure's stability wasn't tested in HSE06.", "The remaining notes are on the crystal's structure and ground state.", "r²SCAN+rVV10 puts Cu's and Ag's filled d levels too high, so such a compound's gap is typically 0.6 to 1.1 eV too narrow, and can close."], "caution": "Some of these results are doubtful; see the notes after them.", "structure": {"cell": {"a": 5.969, "c": 11.518}, "sites": [["Ag", "2a", 0, 0, 0], ["Ag", "4d", 0, 0.5, 0.25], ["As", "2b", 0, 0, 0.5], ["Se", "8i", 0.2289, 0.2289, 0.3814]], "relaxed_in": "r²SCAN+rVV10", "starting_structure": "a guess, made by putting other elements into another crystal's structure, and relaxing or resizing it with learned potentials"}, "values": {"electronic_permittivity": null, "refractive_index": null, "principal_refractive_indices": null, "birefringence": null, "reflectance_below_the_gap": null, "electronic_polarisability_Å3_per_formula_unit": null, "electronic_permittivity_tensor": null, "born_charges_e": null}, "ground_state": {"method": "r²SCAN+rVV10", "program": "dft", "energy_above_hull_meV_per_atom": 58, "magnetic_order": "none"}, "notes_on_the_results": {"notes": ["The numbers that follow are only as calculated, and are too unsure to count as results. The response to a field didn't converge with the k-points of our usual mesh, and no finer one was run.", "Electronic permittivity ε∞, with the ions held: 8.16 in the plane of a and b and 8.55 along c, with a mean of 8.29. Well below the gap and above the vibrations, the mean gives a refractive index of 2.880, and the birefringence is 0.067, with the higher index for a field along c.", "Born charges in e, as means over directions: Ag1 +1.27 (principal values +0.84, +1.48 and +1.48), Ag2 +1.25, As +2.21, Se −1.50 (principal values −2.30, −1.13 and −1.06).", "The crystal has no gap in r²SCAN+rVV10, and a separate run found one of 0.62 eV in HSE06.", "Where the gap without exact exchange is narrow or closed, as it is here, HSE06's electronic permittivity can be far off.", "The remaining notes are on the crystal's structure and ground state.", "Another structure of this formula, one built by analogy with a form of Ag₃PSe₄, in space group Pmn2_1, lies 19 meV per atom below the crystal."]}, "run_times": {"this_property": ["HSE06 single point (8 atoms, 36 k-points): 18 s on 16 vCPUs (AMD EPYC).", "HSE06 DFPT permittivity and Born charges with their ground state (8 atoms, 36 k-points): 12 min on 16 vCPUs (AMD EPYC).", "Together these used 3.4 vCPU-hours."]}}